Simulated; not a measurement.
{"material": "amorphous SiO₂/largely crystalline HfO₂ with an oxide layer of 75% Sc and 25% P", "family": "dipole layers between amorphous silica and largely crystalline hafnia", "design": {"dopant": "P", "codopant": "Sc", "share": 75}, "added_cations_1e14_per_cm2": {"P": 1.81, "Sc": 5.44}, "method": "Learned potentials made this structure. NEP89 quenched the two films, and PET-MAD relaxed them, and then, with every mass set to 25 u, melted the middle of the stack at 5000 K, held it at 3200 K for 4.5 ps, cooled it to 1400 K in 9 ps and then to 100 K, and relaxed it. r²SCAN at 500 eV (PAW, Γ point, dipole correction) then relaxed it for up to 12 steps, towards 0.12 eV/Å. Atoms tagged 0 stayed where the potentials put them, and those tagged 2 moved as one body. The undoped stacks' and crystalline oxides' values were calculated beforehand in the DFT code, with the same PAW files. A threshold shift is the vacuum step of a blank, which is the same stack with a layer of HfO₂, less this stack's. In trials with P alone, no chain of bonds joined the silica to the hafnia in 3 of 16 cells. The shift of such a cell is that of two separate faces with the oxide between them, and not of a bonded gate stack.", "check_against_measurements": "This method missed its check: for six elements, differences between mean shifts were 0.32 V off, where 0.25 was allowed and predicting no change gives 0.44. That supports a large change's direction, and not its size. The other quantities are unchecked. No measured shift was compared for P. Measured with Sc alone, in other stacks: −0.05 V for a whole film of its oxide, with fixed charge taken out (Adachi et al., ECS Transactions 11(4), 157, 2007).", "limits": "There is no silicon channel, gate metal or fixed charge, and the layer was put at the interface by hand. The potentials have no explicit long-range electrostatics. PET-MAD's energies favour large dipoles more than r²SCAN's do, so it probably exaggerates differences between layers. The slab's free faces can set its gap. The melt's height is fixed by an assumed volume for each oxide, which the added thickness mostly repeats.", "note": "This is one small glass. Its step scatters from glass to glass by 0.6 to 1.2 V, depending on the layer, so only the mean of many is a prediction. A state's shares are as the DFT code divides it among the atoms, and another division would give other shares.", "zero_of_the_shifts": "The blank only adds HfO₂ to HfO₂, which should shift nothing, yet its vacuum step lies 0.26 ± 0.05 V from that of the stack with no layer, for an unknown cause. So the zero of these shifts is unsure by about that much, and those from the blank were mostly more negative than the measured ones. This layer's mean shift is negative from the blank and positive from the stack with no layer, so the calculation doesn't show which way it moves a threshold.", "threshold_shift_of_all_cells_V": {"mean": -0.219, "standard_error": 0.077, "cells": 128, "mean_from_the_stack_with_no_layer": 0.046}, "r2SCAN": {"vacuum_step_hafnia_less_silica_eV": -2.059, "slab_gap_eV": 3.954, "highest_filled_state_shares": {"O": 0.95, "Si": 0.0, "Hf": 0.04, "Sc": 0.02, "P": 0.0}, "lowest_empty_state_shares": {"O": 0.4, "Si": 0.0, "Hf": 0.6, "Sc": 0.0, "P": 0.0}, "threshold_shift_V": 0.364, "largest_force_left_eV_per_angstrom": 0.519, "dopants": {"P": {"effective_coordination_number": 3.95, "oxygen_bond_angstrom": 1.539, "share_of_its_oxygens_on_Si": 0.12, "share_of_its_oxygens_on_Hf": 0.75}, "Sc": {"effective_coordination_number": 4.0, "oxygen_bond_angstrom": 2.016, "share_of_its_oxygens_on_Si": 0.5, "share_of_its_oxygens_on_Hf": 0.58}}, "Si_O_Si_bridges": 42, "oxygens_on_one_Si": 12, "O_O_bonds": 0}, "structure_from_the_learned_potentials": {"cell_angstrom": [10.5, 10.5, 29.0], "elements": "O O O O O Si Si O O O O O O O Si O O Si O O O Si Si Si Si O O Si O O O Si O Si O O O O O O O Si O O O Si O Si O O Si Si O O Si O Si O O Si Si O O O Si O Si O O Si O Si O O O O Hf Hf O Hf Hf O O O O O O O O Hf O O Hf Hf O Hf O Hf Hf O O O Hf O Hf Hf O Hf O Hf O O O O Hf O Hf Hf O Hf O Hf O Hf O O O O O O O O O O O O O O O Hf Hf Hf O O O O Sc O Sc Sc P O O Sc O O O O O O Sc O P O O Sc", "tags": "0001000011000001111000010111010011111001001001101011111011010011100111102112122122111112222121222111112112221121221212221112111222121122212121121111111111111111111111", "positions_angstrom": [[8.595, 2.858, 5.158], [7.49, 2.323, 7.468], [4.572, 2.184, 7.753], [8.381, 5.8, 10.579], [8.938, 7.068, 8.41], [7.246, 3.088, 6.059], [4.482, 1.883, 6.163], [7.182, 4.684, 6.342], [5.766, 2.525, 13.222], [3.634, 0.583, 9.65], [0.291, 10.341, 7.823], [3.583, 8.041, 5.706], [9.866, 8.601, 6.116], [5.073, 6.066, 6.27], [10.054, 2.414, 5.76], [10.464, 4.236, 11.318], [2.315, 5.324, 11.922], [3.98, 2.1, 9.322], [2.645, 2.882, 9.835], [5.875, 2.416, 5.479], [7.478, 7.368, 6.308], [3.532, 6.531, 6.31], [8.811, 2.454, 8.39], [5.496, 8.162, 11.063], [6.568, 6.095, 6.845], [8.846, 3.751, 9.282], [2.08, 9.147, 10.41], [4.73, 2.889, 12.003], [2.935, 6.519, 7.831], [3.66, 5.212, 9.734], [10.207, 0.818, 5.422], [3.209, 9.513, 6.294], [4.826, 4.502, 12.047], [0.781, 9.882, 11.084], [0.886, 0.985, 11.109], [0.59, 9.433, 12.626], [8.962, 1.138, 9.298], [2.65, 5.409, 5.496], [6.499, 6.269, 8.466], [5.109, 2.431, 10.496], [4.184, 0.282, 5.918], [2.167, 3.931, 6.038], [1.105, 5.825, 9.674], [8.343, 9.506, 7.935], [10.048, 2.59, 7.37], [7.706, 6.752, 9.479], [3.281, 2.424, 12.602], [9.527, 10.202, 8.832], [7.907, 8.7, 13.41], [0.786, 3.398, 5.334], [3.842, 5.546, 11.299], [0.554, 10.148, 14.081], [10.001, 9.428, 10.167], [4.662, 8.749, 9.838], [0.824, 5.709, 11.3], [2.064, 4.099, 7.672], [3.332, 9.544, 9.458], [4.581, 6.931, 11.609], [1.741, 9.798, 5.698], [8.844, 4.272, 10.794], [8.673, 8.107, 7.14], [3.147, 9.31, 7.896], [0.03, 6.737, 12.176], [5.596, 9.203, 12.298], [6.471, 9.311, 13.669], [3.262, 2.797, 5.633], [2.335, 5.307, 8.743], [6.968, 7.837, 10.447], [6.746, 0.357, 14.057], [5.945, 1.616, 14.594], [2.744, 5.561, 16.845], [0.245, 10.005, 6.232], [4.054, 2.659, 23.775], [2.34, 1.963, 19.197], [5.187, 5.96, 16.221], [1.613, 2.659, 23.836], [9.258, 0.724, 19.737], [2.762, 4.408, 23.41], [9.262, 7.908, 21.821], [1.323, 9.398, 18.568], [0.174, 6.157, 22.311], [9.303, 9.663, 23.772], [6.636, 2.577, 15.672], [2.808, 9.736, 19.904], [7.723, 5.85, 13.483], [5.021, 8.513, 17.77], [7.328, 9.669, 16.593], [9.302, 2.662, 23.774], [6.861, 2.66, 23.829], [2.761, 0.908, 23.409], [6.542, 0.91, 22.01], [0.032, 6.194, 20.056], [8.008, 4.41, 23.403], [4.182, 4.42, 19.68], [1.613, 9.656, 23.834], [0.176, 2.66, 22.305], [9.265, 0.916, 21.818], [0.825, 2.485, 17.899], [3.893, 0.952, 19.676], [8.028, 9.576, 19.984], [2.327, 4.757, 19.422], [5.546, 8.679, 14.934], [2.762, 7.907, 23.411], [10.359, 7.937, 18.02], [1.24, 5.953, 18.358], [5.424, 6.16, 22.301], [6.538, 4.41, 22.012], [8.009, 7.909, 23.403], [7.979, 6.101, 20.108], [2.748, 2.218, 14.75], [4.014, 0.91, 21.824], [7.895, 3.465, 11.743], [6.862, 6.161, 23.827], [4.055, 9.662, 23.781], [8.95, 7.727, 19.722], [4.013, 7.914, 21.824], [4.105, 8.076, 19.652], [8.011, 0.91, 23.401], [1.29, 0.909, 22.02], [0.177, 9.658, 22.305], [7.533, 3.861, 18.598], [9.033, 4.495, 19.649], [2.383, 7.562, 18.8], [5.424, 2.66, 22.302], [5.315, 9.687, 20.162], [10.433, 4.404, 18.037], [0.038, 0.548, 18.143], [1.288, 4.411, 22.024], [1.615, 6.158, 23.842], [4.058, 6.16, 23.778], [10.079, 2.616, 20.014], [6.863, 9.661, 23.829], [4.932, 6.224, 20.063], [0.021, 9.581, 20.223], [9.259, 4.416, 21.819], [4.011, 4.414, 21.821], [9.303, 6.159, 23.783], [5.09, 2.645, 20.116], [1.29, 7.904, 22.022], [6.673, 9.836, 18.504], [5.424, 9.661, 22.306], [6.478, 7.548, 16.402], [7.65, 1.157, 18.586], [6.54, 7.911, 22.012], [4.484, 1.112, 15.115], [10.486, 8.998, 15.061], [9.063, 7.186, 13.58], [8.318, 7.209, 15.714], [9.162, 8.779, 16.482], [1.559, 2.704, 11.453], [4.069, 4.904, 16.425], [4.622, 4.041, 17.657], [0.93, 2.861, 13.958], [4.244, 9.98, 16.388], [3.924, 4.033, 15.185], [8.999, 3.247, 14.224], [2.506, 9.897, 17.092], [7.522, 7.849, 18.203], [9.914, 0.89, 14.072], [5.058, 0.742, 17.945], [6.445, 2.584, 17.698], [1.945, 0.364, 14.477], [10.106, 2.341, 14.635], [2.239, 2.548, 16.583], [10.184, 2.272, 16.147], [7.351, 4.04, 13.52]]}, "structure_after_r2SCAN": {"cell_angstrom": [10.5, 10.5, 29.0], "elements": "O O O O O Si Si O O O O O O O Si O O Si O O O Si Si Si Si O O Si O O O Si O Si O O O O O O O Si O O O Si O Si O O Si Si O O Si O Si O O Si Si O O O Si O Si O O Si O Si O O O O Hf Hf O Hf Hf O O O O O O O O Hf O O Hf Hf O Hf O Hf Hf O O O Hf O Hf Hf O Hf O Hf O O O O Hf O Hf Hf O Hf O Hf O Hf O O O O O O O O O O O O O O O Hf Hf Hf O O O O Sc O Sc Sc P O O Sc O O O O O O Sc O P O O Sc", "tags": "0001000011000001111000010111010011111001001001101011111011010011100111102112122122111112222121222111112112221121221212221112111222121122212121121111111111111111111111", "positions_angstrom": [[8.595, 2.858, 5.158], [7.49, 2.323, 7.468], [4.572, 2.184, 7.753], [8.501, 5.798, 10.62], [8.938, 7.068, 8.41], [7.246, 3.088, 6.059], [4.482, 1.883, 6.163], [7.182, 4.684, 6.342], [6.114, 2.174, 13.055], [3.85, 0.45, 9.707], [0.291, 10.341, 7.823], [3.583, 8.041, 5.706], [9.866, 8.601, 6.116], [5.073, 6.066, 6.27], [10.054, 2.414, 5.76], [10.585, 4.061, 11.221], [2.459, 5.02, 11.896], [4.121, 1.978, 9.32], [2.809, 2.751, 9.869], [5.875, 2.416, 5.479], [7.478, 7.368, 6.308], [3.532, 6.531, 6.31], [8.811, 2.454, 8.39], [5.491, 7.992, 11.014], [6.568, 6.095, 6.845], [8.717, 3.712, 9.343], [2.1, 9.068, 10.356], [5.037, 2.685, 11.902], [2.935, 6.519, 7.831], [3.692, 5.133, 9.683], [10.207, 0.818, 5.422], [3.209, 9.513, 6.294], [5.008, 4.297, 11.958], [0.804, 9.793, 11.024], [0.979, 0.887, 11.074], [0.587, 9.278, 12.536], [8.979, 1.14, 9.302], [2.65, 5.409, 5.496], [6.499, 6.269, 8.466], [5.367, 2.312, 10.366], [4.184, 0.282, 5.918], [2.167, 3.931, 6.038], [1.158, 5.814, 9.727], [8.343, 9.506, 7.935], [10.048, 2.59, 7.37], [7.743, 6.696, 9.476], [3.606, 2.169, 12.486], [9.527, 10.202, 8.832], [8.046, 8.174, 13.078], [0.786, 3.398, 5.334], [3.974, 5.322, 11.255], [0.761, 10.087, 13.924], [9.996, 9.384, 10.135], [4.619, 8.519, 9.797], [0.98, 5.486, 11.325], [2.064, 4.099, 7.672], [3.378, 9.46, 9.452], [4.656, 6.73, 11.611], [1.741, 9.798, 5.698], [8.94, 4.241, 10.834], [8.673, 8.107, 7.14], [3.147, 9.31, 7.896], [0.229, 6.442, 12.309], [5.646, 9.038, 12.24], [6.707, 8.925, 13.47], [3.262, 2.797, 5.633], [2.335, 5.307, 8.743], [6.983, 7.748, 10.434], [7.152, -0.072, 13.885], [6.305, 1.18, 14.369], [3.279, 4.932, 16.674], [0.245, 10.005, 6.232], [4.722, 1.988, 23.555], [2.988, 1.291, 18.977], [5.721, 5.419, 16.286], [2.28, 1.988, 23.616], [9.882, 0.052, 19.515], [3.43, 3.737, 23.19], [9.93, 7.237, 21.601], [1.982, 8.768, 18.32], [0.841, 5.486, 22.091], [9.97, 8.992, 23.551], [7.066, 2.129, 15.434], [3.48, 9.081, 19.65], [7.434, 5.622, 14.179], [5.66, 7.868, 17.561], [7.801, 9.024, 16.302], [9.97, 1.991, 23.554], [7.528, 1.989, 23.608], [3.428, 0.237, 23.189], [7.209, 0.239, 21.79], [0.67, 5.553, 19.891], [8.676, 3.738, 23.182], [4.782, 3.762, 19.48], [2.28, 8.985, 23.614], [0.843, 1.989, 22.085], [9.932, 0.245, 21.598], [1.397, 1.901, 17.773], [4.545, 0.297, 19.471], [8.676, 8.896, 19.752], [2.932, 4.117, 19.222], [5.922, 8.178, 14.736], [3.429, 7.236, 23.191], [11.043, 7.289, 17.82], [1.848, 5.349, 18.163], [6.091, 5.489, 22.081], [7.205, 3.739, 21.792], [8.676, 7.238, 23.183], [8.604, 5.468, 19.854], [3.188, 1.851, 14.579], [4.682, 0.239, 21.604], [8.091, 3.635, 12.009], [7.529, 5.49, 23.607], [4.722, 8.991, 23.561], [9.615, 7.074, 19.481], [4.68, 7.243, 21.604], [4.77, 7.403, 19.394], [8.679, 0.239, 23.181], [1.958, 0.238, 21.8], [0.844, 8.986, 22.084], [8.138, 3.141, 18.456], [9.645, 3.849, 19.459], [3.026, 6.926, 18.6], [6.092, 1.989, 22.082], [5.978, 9.017, 19.948], [11.016, 3.82, 17.892], [0.656, -0.073, 17.919], [1.956, 3.74, 21.804], [2.282, 5.486, 23.622], [4.725, 5.489, 23.558], [10.725, 1.951, 19.799], [7.53, 8.99, 23.609], [5.565, 5.547, 19.846], [0.681, 8.947, 19.996], [9.927, 3.745, 21.599], [4.678, 3.743, 21.601], [9.97, 5.488, 23.563], [5.747, 1.989, 19.892], [1.957, 7.233, 21.802], [7.295, 9.115, 18.265], [6.091, 8.99, 22.086], [7.126, 6.908, 15.915], [8.29, 0.445, 18.317], [7.207, 7.24, 21.792], [4.886, 0.63, 14.923], [10.862, 9.12, 15.111], [9.091, 6.646, 13.437], [9.124, 6.814, 15.404], [9.737, 8.324, 16.424], [1.777, 2.539, 11.504], [4.643, 4.33, 16.31], [5.175, 3.367, 17.47], [1.356, 2.762, 13.944], [4.874, 9.393, 16.197], [4.561, 3.557, 14.996], [9.444, 3.288, 14.352], [3.107, 9.269, 16.805], [8.265, 7.246, 17.88], [10.212, 0.915, 13.866], [5.688, 0.114, 17.738], [7.038, 1.896, 17.554], [2.245, 0.186, 14.115], [10.516, 2.263, 14.597], [2.758, 2.09, 16.438], [10.643, 1.925, 16.064], [7.536, 3.722, 13.883]]}, "run_times": ["melt and quench of 2 cells with the learned potential PET-MAD, 64 runs (166 atoms): 2,189 to 5,757 s each on 4 vCPUs (AMD EPYC, Intel Xeon).", "r²SCAN relaxation, 128 runs (166 atoms): 149 to 872 s each on 16 vCPUs (AMD EPYC, Intel Xeon).", "HSE06 single point, 4 runs (166 atoms): 520 to 951 s each on 16 vCPUs (AMD EPYC, Intel Xeon)."]}